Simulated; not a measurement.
{"formula": "Ni3RhS6", "space_group": "R3", "property": "magnetic ground state among collinear orders", "method": {"name": "r²SCAN", "program": "dft", "known_error": "On metals of V to Ni other than oxides and halides in our tests, it told rightly whether a magnet has a net moment or is an antiferromagnet in 82 of 96, made strong magnets' net moments 14% too large on average, and gave moments to 13 of 22 that have no magnetic order. Its competing phases and elements may have used any of our builds. Put on one zero, their energies agreed within 0.13 meV per atom in nine of ten, but about one magnetic run in fifty ended in another state."}, "notes": ["The moments are spins alone, and a site's is that within a sphere whose radius is about 0.4 of its atom's shortest bond.", "A label such as Ni1 counts that element's sites, in the structure's order.", "The polarisation is averaged over about 0.1 eV.", "Moments that are too large can reverse the polarisation's sign, as they do in iron.", "In our tests r²SCAN made most magnetic metals' net moments too large, a few by over half. A weak moment can be several times too large, and even a large one may not be real.", "Without a U, r²SCAN can turn an insulating sulfide or selenide with moments into a metal, as r²SCAN did GaV₄S₈ in our tests, though most such metals had no gap in HSE06 either."], "caution": "Some of these results are doubtful; see the notes after them.", "structure": {"cell": {"a": 5.859, "c": 15.548}, "sites": [["Ni", "3a", 0, 0, 0], ["Ni", "3a", 0, 0, 0.198], ["Ni", "3a", 0, 0, 0.5], ["Rh", "3a", 0, 0, 0.6977], ["S", "9b", 0.0043, 0.6962, 0.5972], ["S", "9b", 0.0062, 0.3049, 0.0992]], "relaxed_in": "r²SCAN", "starting_structure": "a calculated one from the Alexandria database"}, "values": {"magnetic_order": "ferromagnetic", "kind_of_order_is_decided_in_this_method": false, "net_moment_μB_per_formula_unit": 2.99, "magnetisation_T": 0.23, "site_moments_μB": {"Ni1": 0.87, "Ni2": 0.89, "Ni3": 0.76, "Rh": 0.06, "S1": 0.05, "S2": 0.05}, "spin_polarisation_at_fermi_level_percent": 72, "list_of_orders": [{"order": "spins opposed in all of the Ni1–Ni2 pairs at 3.02 Å, none of the Ni2–Ni3 pairs at 3.40 Å, all of the Ni1–Ni3 pairs at 4.24 Å and none at 4.25 Å (0.3 to 0.8 μB on Ni)", "energy_meV_per_magnetic_atom": -1.0}, {"order": "parallel spins (0.2 to 0.8 μB on only 2/3 of the Ni)", "energy_meV_per_magnetic_atom": 0}, {"order": "spins opposed in none of the Ni1–Ni2 pairs at 3.02 Å, 1/3 of the Ni2–Ni3 pairs at 3.40 Å, 1/3 of the Ni1–Ni3 pairs at 4.24 Å and 1/3 at 4.25 Å (0.4 to 0.8 μB on Ni)", "energy_meV_per_magnetic_atom": 4.7}]}, "ground_state": {"method": "r²SCAN", "program": "dft", "energy_above_hull_meV_per_atom": 76}, "notes_on_the_results": {"notes": ["By their coarse meshes of k-points, the list's energies can be several meV off.", "The magnetic order is undecided, since the lowest states are too close to rank with confidence. One of them has opposed spins and no net moment, and the values are for another.", "This is the lowest state found from 20 collinear starts. The list's distances and energies, per Ni, are from rougher runs with fewer k-points, on the structure relaxed from parallel spins. With the two compared states relaxed and with the full k-points, the lowest of them no longer lies lower. The list leaves out further states, from +5.1 up.", "The Ni ions lie on a symmetry axis and, by a rough count from the net moment, may have their d level partly filled. Uniform strains that split it led to no clearly lower state, but no run started from a Jahn–Teller distortion that alternates from ion to ion. So r²SCAN could have missed a gap that needs such a distortion, or an order of the orbitals or charges.", "The minority spin has a gap of 0.16 eV, with the Fermi level within 0.05 eV of its upper edge."]}}